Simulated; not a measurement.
{"formula": "Mg2Cd2Te3Se", "space_group": "C2", "property": "point defect", "of": {"defect": "In on Cd's site"}, "method": {"name": "HSE06 supercell at one k-point, with the atoms held where r²SCAN+rVV10 left them after a search in PBEsol, and corrected for its size", "program": "VASP 6.6.1, with our DFT code for the band gap and the permittivities, and pydefect 0.10.1 for the correction"}, "notes": ["Charges from +1 to −1 were calculated, in a supercell of 48 atoms whose images lie 11.9 Å apart. There, at one mean-value k-point, away from Γ, VASP relaxed twelve defect structures with PBEsol, and then, with r²SCAN+rVV10, the best at each charge that the defect held. A relaxation stops, often at its first step in the second functional, once it is predicted to gain under 4 meV more in the first or 8 meV in the second, and that gain is counted. One that runs out of steps may have up to 50 meV left. The size correction (after Kumagai and Oba) uses a static permittivity of 8.5 to 8.6 by axis.", "Only the nearest neighbours are listed, so longer bonds may be left out.", "The remaining notes are on the crystal's structure and ground state.", "The gap in r²SCAN+rVV10 is typically 20 to 30% too narrow, by our tests.", "With spin–orbit coupling a gap in r²SCAN+rVV10 is usually too narrow, so it needn't be nearer the real one than the gap without."], "caution": "Some of these results are doubtful; see the notes after them.", "values": {"host_band_gap_eV": 2.32, "stable_charges": null, "transition_levels": [{"charges": "+1/0", "above_valence_band_eV": null, "below_conduction_band_eV": null}, {"charges": "0/-1", "above_valence_band_eV": null, "below_conduction_band_eV": null}]}, "structure": {"cell": {"a": 14.217, "b": 6.359, "c": 6.354, "beta": 116.51}, "sites": [["Mg", "4c", 0.1182, 0, 0.3837], ["Cd", "4c", 0.1219, 0.5252, 0.8632], ["Te", "2a", 0, 0.2572, 0], ["Te", "4c", 0.2498, 0.2652, 0.7406], ["Se", "2b", 0, 0.77, 0.5]], "relaxed_in": "r²SCAN+rVV10", "starting_structure": "a calculated one from the Open Quantum Materials Database"}, "ground_state": {"method": "r²SCAN+rVV10", "program": "our DFT code", "energy_above_hull_meV_per_atom": 42, "magnetic_order": "none"}, "notes_on_the_results": {"notes": ["VASP then ran HSE06 on four of the defect's structures and on the perfect cell, with the atoms held. Those are the states that were stable in r²SCAN or might become so, and the hybrid hasn't tested any other charge. The valence-band top is the perfect cell's highest level, moved by r²SCAN's step from its k-point to the true top, and the gap of 2.3 eV is HSE06's by our DFT code. These values leave out spin–orbit coupling, which narrows the ground state's gap by 0.20 eV.", "As the Fermi level rises through the gap, the defect's charge seems to go from +1 to 0, then −1. (+1/0) isn't settled: at a charge of 0, the study in r²SCAN, with self-interaction taken out, traps its electron, and the hybrid binds it less than that study does, and by under 0.6 eV if at all, on a structure from that study. Whatever that state's energy, the charges +1 and −1 cross 2.16 eV above the valence-band top and 0.17 eV below the conduction-band bottom, so the donor level is at least that deep. (0/−1) isn't settled: at a charge of 0, the study in r²SCAN, with self-interaction taken out, traps its electron, and the hybrid binds it less than that study does, and by under 0.6 eV if at all, on a structure from that study. The charge of −1 may not be stable at all, since the state at a charge of 0 may lie lower.", "Counting from the valence-band top, the study from r²SCAN+rVV10's energies, in the same gap, has (+1/0) at 1.78 eV. That study's energy at a charge of 0 isn't plain r²SCAN's, whose self-interaction tends to spread a carrier. The trapped electron's energy is taken from its orbital, as calculated in the same structure without that carrier. Not all of that study's levels are settled.", "At a charge of +1, it has 1 Se at 2.65 Å and 3 Te at 2.79 Å, where Cd had 1 Se at 2.68 Å and 3 Te at 2.82 Å. At a charge of −1, it has 1 Se at 2.83 Å, 2 Te at 3.01 Å, 2 Mg at 3.21 Å and 1 Cd at 3.29 Å, where Cd had 1 Se at 2.68 Å and 3 Te at 2.82 Å (of which 1 Te is now 4.09 Å away), and lies 1.7 Å off the site.", "With self-interaction taken out, the study in r²SCAN traps an electron 0.54 eV from the conduction-band bottom, at a charge of 0. Methods can differ by half an eV or more on such a carrier, even on one structure.", "These further numbers aren't settled. A state at a charge of 0 isn't counted, since a carrier is bound less than in r²SCAN with its self-interaction taken out. If it is counted, then by HSE06's own states, at +1, 0 and −1, (+1/0) lies 0.20 eV below the conduction-band bottom, and (0/−1) lies 0.13 eV below the conduction-band bottom.", "No starting structure put a second electron into the first one's distortion, so a state with two may lie lower than any here, which would deepen its level or add one."], "on_the_method": {"known_error": "Twenty donors' levels were 0.13 eV from measured ones on average, but the eight deeper than 0.1 eV were 0.3 off and the worst 1.2."}}, "run_times": {"this_property": ["Our DFT code, r²SCAN single point, 2 runs (8 atoms): 16 s (32 k-points) and 25 s (147 k-points) on 4 vCPUs (Intel Xeon).", "Our DFT code, r²SCAN single point with band energies, 2 runs (8 atoms, 32 k-points): 8 s (bands at 5 k-points) and 28 s (bands at 85 k-points) on 4 vCPUs (Intel Xeon 6975P-C).", "Our DFT code, HSE06 single point (8 atoms, 32 k-points): 58 s on 16 vCPUs (AMD EPYC).", "Our DFT code, r²SCAN single point with band energies (8 atoms, 75 k-points, bands at 4 k-points): 17 s on 4 vCPUs (AMD EPYC).", "Our DFT code, r²SCAN DFPT Γ-point phonons, permittivity and Born charges with their ground state (8 atoms, 60 k-points, 6×6×6 k-mesh for the density and further k-points of its own for the field's response): 1.8 min on 16 vCPUs (AMD EPYC).", "pydefect, finite-size charge corrections, 19 runs: 2 to 4 s each on 4 vCPUs (AMD EPYC), summing to 56 s.", "Its runs, timed or not, include those on the perfect crystal, and the semilocal search for the defect's structures."]}}